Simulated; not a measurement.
{"series": "A molecule breaks one of a surface atom's bonds (the etchant: HX; the proton's relay: none; the surface: Si(111), with one X on each top Si atom; the site: 1; the bond: to *Si (a back bond); the atom's end groups: X; the atom's bonds to the solid: 3)", "what_changes": "the halogen X", "about": "These values are gathered from the members' own records, and the series may have further members that aren't given here. A pair of members is compared in the methods that have both. The methods disagree on it if two put it in opposite orders, each by more than any stated margin, and it's otherwise too close to tell if one is within that margin. Signs are counted likewise. A percentage is null where the mean size is within the margin. Agreement between methods doesn't show that they're right.", "quantities": [{"quantity": "the barrier from the lowest earlier minimum on the surface to the saddle, in eV", "methods_and_checks": [{"for": ["F"], "about": "Plane-wave PAW DFT on slabs in the DFT code, with no zero-point terms. A learned potential proposed the structures, r²SCAN+rVV10 converged them, and any other method is a single point on those. Where 17 saddles from the same search were set against experiments, mostly for small molecules on silicon and metals, r²SCAN+rVV10's energy from the gas was off by 0.38 eV on average (70% of their mean size), and too low in 16. Against seven measured activation energies of eliminations from silanes, halodisilanes and germanes in the gas, r²SCAN+rVV10 with zero-point terms was off by 0.18 eV on average (8%), and missed our mark on the changes between like reactions (0.28 eV off, or about 100% of their mean size). On those molecules ωB97M-V (7%) and CCSD(T) (5%) met our marks. The highest step of one atom's removal didn't predict the measured activation energies of eight whole etches of Si and SiO₂, and missed our mark. Three of those, all by halogens or their atoms, had a stage for which no path to a stable product was found, and the other five were off by 0.8 eV on average (about 80%). RPBE has no dispersion term, so can put a state that dispersion binds, as it does a large adsorbed molecule, far too high. The methods' agreement is therefore also counted without it. A value “on a cluster” is a hybrid's on the slab, corrected to the named method on a cluster that is cut from it, and so isn't independent of that hybrid's."}, {"for": ["Cl", "Br"], "about": "Plane-wave PAW DFT on slabs in the DFT code, with no zero-point terms. A learned potential proposed the structures, r²SCAN+rVV10 converged them, and any other method is a single point on those. Where 17 saddles from the same search were set against experiments, mostly for small molecules on silicon and metals, r²SCAN+rVV10's energy from the gas was off by 0.38 eV on average (70% of their mean size), and too low in 16. Against seven measured activation energies of eliminations from silanes, halodisilanes and germanes in the gas, r²SCAN+rVV10 with zero-point terms was off by 0.18 eV on average (8%), and missed our mark on the changes between like reactions (0.28 eV off, or about 100% of their mean size). On those molecules ωB97M-V (7%) and CCSD(T) (5%) met our marks. The highest step of one atom's removal didn't predict the measured activation energies of eight whole etches of Si and SiO₂, and missed our mark. Three of those, all by halogens or their atoms, had a stage for which no path to a stable product was found, and the other five were off by 0.8 eV on average (about 80%). RPBE has no dispersion term, so can put a state that dispersion binds, as it does a large adsorbed molecule, far too high. The methods' agreement is therefore also counted without it."}], "members": [{"member": "F", "note": "Its own record lists a doubt.", "r²SCAN+rVV10": 1.57, "CCSD(T) on a cluster": 1.91, "HSE06-D3(BJ)": 1.75, "rev-vdW-DF2": 1.56, "RPBE": 1.76, "ωB97M-V": 1.76}, {"member": "Cl", "note": "Its own record lists a doubt.", "r²SCAN+rVV10": 2.94, "HSE06-D3(BJ)": 3.01, "rev-vdW-DF2": 2.78, "RPBE": 3.54}, {"member": "Br", "note": "Its own record lists a doubt.", "r²SCAN+rVV10": 4.02, "HSE06-D3(BJ)": 3.91, "rev-vdW-DF2": 3.8, "RPBE": 4.6}], "agreement": {"margin": 0.03, "all methods but CCSD(T) on a cluster and RPBE": {"on_each_member's_sign": {"agree": 3, "disagree": 0}, "on_each_pair's_order": {"agree": 3, "disagree": 0}}, "all methods": {"on_each_member's_sign": {"agree": 3, "disagree": 0}, "on_each_pair's_order": {"agree": 3, "disagree": 0}}, "HSE06-D3(BJ) against r²SCAN+rVV10": {"on_each_member's_sign": {"agree": 3, "disagree": 0}, "on_each_pair's_order": {"agree": 3, "disagree": 0}, "mean_difference": 0.0467, "mean_absolute_difference_as_percent_of_the_mean_size": 4.2, "mean_absolute_difference_in_changes_between_members_as_percent_of_their_mean_size": 11.8}, "rev-vdW-DF2 against r²SCAN+rVV10": {"on_each_member's_sign": {"agree": 3, "disagree": 0}, "on_each_pair's_order": {"agree": 3, "disagree": 0}, "mean_difference": -0.13, "mean_absolute_difference_as_percent_of_the_mean_size": 4.6, "mean_absolute_difference_in_changes_between_members_as_percent_of_their_mean_size": 8.6}, "RPBE against r²SCAN+rVV10": {"on_each_member's_sign": {"agree": 3, "disagree": 0}, "on_each_pair's_order": {"agree": 3, "disagree": 0}, "mean_difference": 0.457, "mean_absolute_difference_as_percent_of_the_mean_size": 16.1, "mean_absolute_difference_in_changes_between_members_as_percent_of_their_mean_size": 16.7}}}, {"quantity": "the largest rise on the whole way from the reactants to the products, any desorption included, in eV", "methods_and_checks": [{"for": ["F"], "about": "Plane-wave PAW DFT on slabs in the DFT code, with no zero-point terms. A learned potential proposed the structures, r²SCAN+rVV10 converged them, and any other method is a single point on those. Where 17 saddles from the same search were set against experiments, mostly for small molecules on silicon and metals, r²SCAN+rVV10's energy from the gas was off by 0.38 eV on average (70% of their mean size), and too low in 16. Against seven measured activation energies of eliminations from silanes, halodisilanes and germanes in the gas, r²SCAN+rVV10 with zero-point terms was off by 0.18 eV on average (8%), and missed our mark on the changes between like reactions (0.28 eV off, or about 100% of their mean size). On those molecules ωB97M-V (7%) and CCSD(T) (5%) met our marks. The highest step of one atom's removal didn't predict the measured activation energies of eight whole etches of Si and SiO₂, and missed our mark. Three of those, all by halogens or their atoms, had a stage for which no path to a stable product was found, and the other five were off by 0.8 eV on average (about 80%). RPBE has no dispersion term, so can put a state that dispersion binds, as it does a large adsorbed molecule, far too high. The methods' agreement is therefore also counted without it. A value “on a cluster” is a hybrid's on the slab, corrected to the named method on a cluster that is cut from it, and so isn't independent of that hybrid's."}, {"for": ["Cl", "Br"], "about": "Plane-wave PAW DFT on slabs in the DFT code, with no zero-point terms. A learned potential proposed the structures, r²SCAN+rVV10 converged them, and any other method is a single point on those. Where 17 saddles from the same search were set against experiments, mostly for small molecules on silicon and metals, r²SCAN+rVV10's energy from the gas was off by 0.38 eV on average (70% of their mean size), and too low in 16. Against seven measured activation energies of eliminations from silanes, halodisilanes and germanes in the gas, r²SCAN+rVV10 with zero-point terms was off by 0.18 eV on average (8%), and missed our mark on the changes between like reactions (0.28 eV off, or about 100% of their mean size). On those molecules ωB97M-V (7%) and CCSD(T) (5%) met our marks. The highest step of one atom's removal didn't predict the measured activation energies of eight whole etches of Si and SiO₂, and missed our mark. Three of those, all by halogens or their atoms, had a stage for which no path to a stable product was found, and the other five were off by 0.8 eV on average (about 80%). RPBE has no dispersion term, so can put a state that dispersion binds, as it does a large adsorbed molecule, far too high. The methods' agreement is therefore also counted without it."}], "members": [{"member": "F", "note": "Its own record lists a doubt.", "r²SCAN+rVV10": 1.57, "CCSD(T) on a cluster": 1.91, "HSE06-D3(BJ)": 1.75, "rev-vdW-DF2": 1.56, "RPBE": 1.93, "ωB97M-V": 1.76}, {"member": "Cl", "note": "Its own record lists a doubt.", "r²SCAN+rVV10": 2.94, "HSE06-D3(BJ)": 3.01, "rev-vdW-DF2": 2.78, "RPBE": 3.59}, {"member": "Br", "note": "Its own record lists a doubt.", "r²SCAN+rVV10": 4.02, "HSE06-D3(BJ)": 3.91, "rev-vdW-DF2": 3.8, "RPBE": 4.66}], "agreement": {"margin": 0.03, "all methods but CCSD(T) on a cluster and RPBE": {"on_each_member's_sign": {"agree": 3, "disagree": 0}, "on_each_pair's_order": {"agree": 3, "disagree": 0}}, "all methods": {"on_each_member's_sign": {"agree": 3, "disagree": 0}, "on_each_pair's_order": {"agree": 3, "disagree": 0}}, "HSE06-D3(BJ) against r²SCAN+rVV10": {"on_each_member's_sign": {"agree": 3, "disagree": 0}, "on_each_pair's_order": {"agree": 3, "disagree": 0}, "mean_difference": 0.0467, "mean_absolute_difference_as_percent_of_the_mean_size": 4.2, "mean_absolute_difference_in_changes_between_members_as_percent_of_their_mean_size": 11.8}, "rev-vdW-DF2 against r²SCAN+rVV10": {"on_each_member's_sign": {"agree": 3, "disagree": 0}, "on_each_pair's_order": {"agree": 3, "disagree": 0}, "mean_difference": -0.13, "mean_absolute_difference_as_percent_of_the_mean_size": 4.6, "mean_absolute_difference_in_changes_between_members_as_percent_of_their_mean_size": 8.6}, "RPBE against r²SCAN+rVV10": {"on_each_member's_sign": {"agree": 3, "disagree": 0}, "on_each_pair's_order": {"agree": 3, "disagree": 0}, "mean_difference": 0.55, "mean_absolute_difference_as_percent_of_the_mean_size": 19.3, "mean_absolute_difference_in_changes_between_members_as_percent_of_their_mean_size": 11.8}}}, {"quantity": "the saddle's energy from the gas, in eV", "methods_and_checks": [{"for": ["F"], "about": "Plane-wave PAW DFT on slabs in the DFT code, with no zero-point terms. A learned potential proposed the structures, r²SCAN+rVV10 converged them, and any other method is a single point on those. Where 17 saddles from the same search were set against experiments, mostly for small molecules on silicon and metals, r²SCAN+rVV10's energy from the gas was off by 0.38 eV on average (70% of their mean size), and too low in 16. Against seven measured activation energies of eliminations from silanes, halodisilanes and germanes in the gas, r²SCAN+rVV10 with zero-point terms was off by 0.18 eV on average (8%), and missed our mark on the changes between like reactions (0.28 eV off, or about 100% of their mean size). On those molecules ωB97M-V (7%) and CCSD(T) (5%) met our marks. The highest step of one atom's removal didn't predict the measured activation energies of eight whole etches of Si and SiO₂, and missed our mark. Three of those, all by halogens or their atoms, had a stage for which no path to a stable product was found, and the other five were off by 0.8 eV on average (about 80%). RPBE has no dispersion term, so can put a state that dispersion binds, as it does a large adsorbed molecule, far too high. The methods' agreement is therefore also counted without it. A value “on a cluster” is a hybrid's on the slab, corrected to the named method on a cluster that is cut from it, and so isn't independent of that hybrid's."}, {"for": ["Cl", "Br"], "about": "Plane-wave PAW DFT on slabs in the DFT code, with no zero-point terms. A learned potential proposed the structures, r²SCAN+rVV10 converged them, and any other method is a single point on those. Where 17 saddles from the same search were set against experiments, mostly for small molecules on silicon and metals, r²SCAN+rVV10's energy from the gas was off by 0.38 eV on average (70% of their mean size), and too low in 16. Against seven measured activation energies of eliminations from silanes, halodisilanes and germanes in the gas, r²SCAN+rVV10 with zero-point terms was off by 0.18 eV on average (8%), and missed our mark on the changes between like reactions (0.28 eV off, or about 100% of their mean size). On those molecules ωB97M-V (7%) and CCSD(T) (5%) met our marks. The highest step of one atom's removal didn't predict the measured activation energies of eight whole etches of Si and SiO₂, and missed our mark. Three of those, all by halogens or their atoms, had a stage for which no path to a stable product was found, and the other five were off by 0.8 eV on average (about 80%). RPBE has no dispersion term, so can put a state that dispersion binds, as it does a large adsorbed molecule, far too high. The methods' agreement is therefore also counted without it."}], "members": [{"member": "F", "note": "Its own record lists a doubt.", "r²SCAN+rVV10": 1.4, "CCSD(T) on a cluster": 1.8, "HSE06-D3(BJ)": 1.67, "rev-vdW-DF2": 1.47, "RPBE": 1.93, "ωB97M-V": 1.63}, {"member": "Cl", "note": "Its own record lists a doubt.", "r²SCAN+rVV10": 2.78, "HSE06-D3(BJ)": 2.85, "rev-vdW-DF2": 2.64, "RPBE": 3.59}, {"member": "Br", "note": "Its own record lists a doubt.", "r²SCAN+rVV10": 3.83, "HSE06-D3(BJ)": 3.69, "rev-vdW-DF2": 3.62, "RPBE": 4.66}], "agreement": {"margin": 0.03, "all methods but CCSD(T) on a cluster and RPBE": {"on_each_member's_sign": {"agree": 3, "disagree": 0}, "on_each_pair's_order": {"agree": 3, "disagree": 0}}, "all methods": {"on_each_member's_sign": {"agree": 3, "disagree": 0}, "on_each_pair's_order": {"agree": 3, "disagree": 0}}, "HSE06-D3(BJ) against r²SCAN+rVV10": {"on_each_member's_sign": {"agree": 3, "disagree": 0}, "on_each_pair's_order": {"agree": 3, "disagree": 0}, "mean_difference": 0.0667, "mean_absolute_difference_as_percent_of_the_mean_size": 6.0, "mean_absolute_difference_in_changes_between_members_as_percent_of_their_mean_size": 16.9}, "rev-vdW-DF2 against r²SCAN+rVV10": {"on_each_member's_sign": {"agree": 3, "disagree": 0}, "on_each_pair's_order": {"agree": 3, "disagree": 0}, "mean_difference": -0.0933, "mean_absolute_difference_as_percent_of_the_mean_size": 5.2, "mean_absolute_difference_in_changes_between_members_as_percent_of_their_mean_size": 11.5}, "RPBE against r²SCAN+rVV10": {"on_each_member's_sign": {"agree": 3, "disagree": 0}, "on_each_pair's_order": {"agree": 3, "disagree": 0}, "mean_difference": 0.723, "mean_absolute_difference_as_percent_of_the_mean_size": 27.1, "mean_absolute_difference_in_changes_between_members_as_percent_of_their_mean_size": 12.3}}}, {"quantity": "the adsorption energy, in eV", "methods_and_checks": [{"for": ["F"], "about": "Plane-wave PAW DFT on slabs in the DFT code, with no zero-point terms. A learned potential proposed the structures, r²SCAN+rVV10 converged them, and any other method is a single point on those. Where 17 saddles from the same search were set against experiments, mostly for small molecules on silicon and metals, r²SCAN+rVV10's energy from the gas was off by 0.38 eV on average (70% of their mean size), and too low in 16. Against seven measured activation energies of eliminations from silanes, halodisilanes and germanes in the gas, r²SCAN+rVV10 with zero-point terms was off by 0.18 eV on average (8%), and missed our mark on the changes between like reactions (0.28 eV off, or about 100% of their mean size). On those molecules ωB97M-V (7%) and CCSD(T) (5%) met our marks. The highest step of one atom's removal didn't predict the measured activation energies of eight whole etches of Si and SiO₂, and missed our mark. Three of those, all by halogens or their atoms, had a stage for which no path to a stable product was found, and the other five were off by 0.8 eV on average (about 80%). RPBE has no dispersion term, so can put a state that dispersion binds, as it does a large adsorbed molecule, far too high. The methods' agreement is therefore also counted without it. A value “on a cluster” is a hybrid's on the slab, corrected to the named method on a cluster that is cut from it, and so isn't independent of that hybrid's."}, {"for": ["Cl", "Br"], "about": "Plane-wave PAW DFT on slabs in the DFT code, with no zero-point terms. A learned potential proposed the structures, r²SCAN+rVV10 converged them, and any other method is a single point on those. Where 17 saddles from the same search were set against experiments, mostly for small molecules on silicon and metals, r²SCAN+rVV10's energy from the gas was off by 0.38 eV on average (70% of their mean size), and too low in 16. Against seven measured activation energies of eliminations from silanes, halodisilanes and germanes in the gas, r²SCAN+rVV10 with zero-point terms was off by 0.18 eV on average (8%), and missed our mark on the changes between like reactions (0.28 eV off, or about 100% of their mean size). On those molecules ωB97M-V (7%) and CCSD(T) (5%) met our marks. The highest step of one atom's removal didn't predict the measured activation energies of eight whole etches of Si and SiO₂, and missed our mark. Three of those, all by halogens or their atoms, had a stage for which no path to a stable product was found, and the other five were off by 0.8 eV on average (about 80%). RPBE has no dispersion term, so can put a state that dispersion binds, as it does a large adsorbed molecule, far too high. The methods' agreement is therefore also counted without it."}], "members": [{"member": "F", "note": "Its own record lists a doubt.", "r²SCAN+rVV10": -0.17, "CCSD(T) on a cluster": -0.1, "HSE06-D3(BJ)": -0.08, "rev-vdW-DF2": -0.09, "RPBE": 0.16, "ωB97M-V": -0.13}, {"member": "Cl", "note": "Its own record lists a doubt.", "r²SCAN+rVV10": -0.15, "HSE06-D3(BJ)": -0.16, "rev-vdW-DF2": -0.14, "RPBE": 0.06}, {"member": "Br", "note": "Its own record lists a doubt.", "r²SCAN+rVV10": -0.19, "HSE06-D3(BJ)": -0.22, "rev-vdW-DF2": -0.17, "RPBE": 0.06}], "agreement": {"margin": 0.03, "all methods but CCSD(T) on a cluster and RPBE": {"on_each_member's_sign": {"agree": 3, "disagree": 0}, "on_each_pair's_order": {"agree": 0, "disagree": 0, "too_close_to_tell": 3}}, "all methods": {"on_each_member's_sign": {"agree": 0, "disagree": 3}, "on_each_pair's_order": {"agree": 0, "disagree": 0, "too_close_to_tell": 3}}, "HSE06-D3(BJ) against r²SCAN+rVV10": {"on_each_member's_sign": {"agree": 3, "disagree": 0}, "on_each_pair's_order": {"agree": 1, "disagree": 0, "too_close_to_tell": 2}, "mean_difference": 0.0167, "mean_absolute_difference_as_percent_of_the_mean_size": 25.5, "mean_absolute_difference_in_changes_between_members_as_percent_of_their_mean_size": null}, "rev-vdW-DF2 against r²SCAN+rVV10": {"on_each_member's_sign": {"agree": 3, "disagree": 0}, "on_each_pair's_order": {"agree": 0, "disagree": 0, "too_close_to_tell": 3}, "mean_difference": 0.0367, "mean_absolute_difference_as_percent_of_the_mean_size": 21.6, "mean_absolute_difference_in_changes_between_members_as_percent_of_their_mean_size": null}, "RPBE against r²SCAN+rVV10": {"on_each_member's_sign": {"agree": 0, "disagree": 3}, "on_each_pair's_order": {"agree": 0, "disagree": 0, "too_close_to_tell": 3}, "mean_difference": 0.263, "mean_absolute_difference_as_percent_of_the_mean_size": 154.9, "mean_absolute_difference_in_changes_between_members_as_percent_of_their_mean_size": null}}}, {"quantity": "the reaction energy, in eV", "methods_and_checks": [{"for": ["F"], "about": "Plane-wave PAW DFT on slabs in the DFT code, with no zero-point terms. A learned potential proposed the structures, r²SCAN+rVV10 converged them, and any other method is a single point on those. Where 17 saddles from the same search were set against experiments, mostly for small molecules on silicon and metals, r²SCAN+rVV10's energy from the gas was off by 0.38 eV on average (70% of their mean size), and too low in 16. Against seven measured activation energies of eliminations from silanes, halodisilanes and germanes in the gas, r²SCAN+rVV10 with zero-point terms was off by 0.18 eV on average (8%), and missed our mark on the changes between like reactions (0.28 eV off, or about 100% of their mean size). On those molecules ωB97M-V (7%) and CCSD(T) (5%) met our marks. The highest step of one atom's removal didn't predict the measured activation energies of eight whole etches of Si and SiO₂, and missed our mark. Three of those, all by halogens or their atoms, had a stage for which no path to a stable product was found, and the other five were off by 0.8 eV on average (about 80%). RPBE has no dispersion term, so can put a state that dispersion binds, as it does a large adsorbed molecule, far too high. The methods' agreement is therefore also counted without it. A value “on a cluster” is a hybrid's on the slab, corrected to the named method on a cluster that is cut from it, and so isn't independent of that hybrid's."}, {"for": ["Cl", "Br"], "about": "Plane-wave PAW DFT on slabs in the DFT code, with no zero-point terms. A learned potential proposed the structures, r²SCAN+rVV10 converged them, and any other method is a single point on those. Where 17 saddles from the same search were set against experiments, mostly for small molecules on silicon and metals, r²SCAN+rVV10's energy from the gas was off by 0.38 eV on average (70% of their mean size), and too low in 16. Against seven measured activation energies of eliminations from silanes, halodisilanes and germanes in the gas, r²SCAN+rVV10 with zero-point terms was off by 0.18 eV on average (8%), and missed our mark on the changes between like reactions (0.28 eV off, or about 100% of their mean size). On those molecules ωB97M-V (7%) and CCSD(T) (5%) met our marks. The highest step of one atom's removal didn't predict the measured activation energies of eight whole etches of Si and SiO₂, and missed our mark. Three of those, all by halogens or their atoms, had a stage for which no path to a stable product was found, and the other five were off by 0.8 eV on average (about 80%). RPBE has no dispersion term, so can put a state that dispersion binds, as it does a large adsorbed molecule, far too high. The methods' agreement is therefore also counted without it."}], "members": [{"member": "F", "note": "Its own record lists a doubt.", "r²SCAN+rVV10": -0.58, "CCSD(T) on a cluster": -0.46, "HSE06-D3(BJ)": -0.31, "rev-vdW-DF2": -0.4, "RPBE": 0.1, "ωB97M-V": -0.57}, {"member": "Cl", "note": "Its own record lists a doubt.", "r²SCAN+rVV10": 1.11, "HSE06-D3(BJ)": 1.11, "rev-vdW-DF2": 1.11, "RPBE": 2.06}, {"member": "Br", "note": "Its own record lists a doubt.", "r²SCAN+rVV10": 2.42, "HSE06-D3(BJ)": 2.23, "rev-vdW-DF2": 2.33, "RPBE": 3.32}], "agreement": {"margin": 0.03, "all methods but CCSD(T) on a cluster and RPBE": {"on_each_member's_sign": {"agree": 3, "disagree": 0}, "on_each_pair's_order": {"agree": 3, "disagree": 0}}, "all methods": {"on_each_member's_sign": {"agree": 2, "disagree": 1}, "on_each_pair's_order": {"agree": 3, "disagree": 0}}, "HSE06-D3(BJ) against r²SCAN+rVV10": {"on_each_member's_sign": {"agree": 3, "disagree": 0}, "on_each_pair's_order": {"agree": 3, "disagree": 0}, "mean_difference": 0.0267, "mean_absolute_difference_as_percent_of_the_mean_size": 11.2, "mean_absolute_difference_in_changes_between_members_as_percent_of_their_mean_size": 15.3}, "rev-vdW-DF2 against r²SCAN+rVV10": {"on_each_member's_sign": {"agree": 3, "disagree": 0}, "on_each_pair's_order": {"agree": 3, "disagree": 0}, "mean_difference": 0.03, "mean_absolute_difference_as_percent_of_the_mean_size": 6.6, "mean_absolute_difference_in_changes_between_members_as_percent_of_their_mean_size": 9.0}, "RPBE against r²SCAN+rVV10": {"on_each_member's_sign": {"agree": 2, "disagree": 1}, "on_each_pair's_order": {"agree": 3, "disagree": 0}, "mean_difference": 0.843, "mean_absolute_difference_as_percent_of_the_mean_size": 61.6, "mean_absolute_difference_in_changes_between_members_as_percent_of_their_mean_size": 9.0}}}]}